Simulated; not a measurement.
{"material": "amorphous Al₀.₉Ta₀.₁O₁.₆ on monolayer MoS₂", "family": "amorphous insulators on monolayer channels", "design": {"channel": "MoS2", "host": "Al", "guest": "Ta", "share": 0.1, "nitrogen": 0}, "what": "one periodic stack of amorphous Al₀.₉Ta₀.₁O₁.₆ and monolayer MoS₂, with two interfaces", "formula": "Al45Mo12Ta5H8O84S24", "method": "A stack is periodic, with one perfect trigonal prismatic sheet of 12 formula units between the two faces of a film of the insulator. The film was melted and quenched alone by the learned potential PET-MAD, with every mass set to 25 u, and four hydrogens on each face, which extra anions balance (two H₂O in an oxide). Restraints kept it within 21 Å, the anions apart, and each hydrogen on an anion near its face. That potential, with D3's dispersion, laid the sheet on the film and set the stack's height. Then r²SCAN+rVV10 relaxed its atoms for up to about eight steps at Γ, and r²SCAN at one other k-point lined up the sheet and the film's middle by the potentials at their atoms. The insulator's edges are medians over 6 cells of the glass alone, which PET-MAD quenched and r²SCAN relaxed. They are from PBE0 with 1/ε∞ of exact exchange, in one snapshot of PET-MAD's zero-point and 300 K vibrations. The sheet is cut from the 2H crystal, as r²SCAN+rVV10 relaxes that. Its edges are the free sheet's in HSE06, each moved as spin–orbit coupling moves r²SCAN's. The code is our DFT code, but for the crystal, the spin–orbit shifts and the glass's ε∞, which are VASP's.", "check_against_measurements": {"summary": "This method failed its check, against 20 barriers for holes by photoemission on MoS₂ and WS₂ of one or more layers. A change of insulator was 1.31 eV off (root mean square), where 0.5 was allowed and predicting no change gives 1.28. The values were 1.0 eV off, and the worst, one each of TiO₂ and ZnO, 2.5 eV. Three changes of channel on silica were 0.95 eV off, against 0.57. Six conduction edges by internal photoemission were from 0.4 eV too low to 1.4 eV too high. These figures are from before hydrogen was tethered to the anions in the melt. The channel's gap, which the barrier for electrons subtracts, is unchecked, as are the density, the permittivity and the bonds.", "properties": {}}, "caveats": ["The barriers rest on the dipoles of the film's faces, which the potential and the assumed amount of hydrogen set, and the standard errors leave that out. The potential feels no long-range field, and nothing keeps a film unpolarised. So a stack's barriers are for the film's middle, between faces whose own can differ by 2 eV. An insulator that is grown on a sheet may meet it quite differently, and its screening of the sheet's gap isn't included.", "A stack has a gap if r²SCAN gives it over 0.3 eV at its one k-point. The others are averaged in, and the mean is unsound if they are the majority.", "By our own rule, a cell is partly crystallised if its cations' strongest Bragg peak is over half a perfect crystal's. Glassy ones have 0.15 to 0.4 of it, and some lie between.", "The hybrid's gaps of these glasses can miss those of real films by about 2 eV either way. Silica's is 9.9 eV against a measured 8.9 (Afanas'ev and Stesmans, 2000).", "The quick quench leaves defects in some films, such as molecules of water, or silicon with under four anions."], "against_photoemission": "This very pair wasn't compared. In the check's Al₂O₃ on monolayer MoS₂, the insulator's conduction edge over the channel's valence edge is 0.31 eV above one group's measured value, and the barrier for holes is 0.61 eV below one group's measured value. In the check's Al₂O₃ on multilayer MoS₂, the barrier for holes is within 0.1 eV of the median of 2 series of measurements (whose values span 0.0 eV). This design may miss by another amount.", "this_stack": {"electron_barrier_ev": 2.253, "hole_barrier_ev": 2.813, "r2scan_gap_at_one_k_point_ev": 2.141}, "mean_of_all_stacks": {"electron_barrier_ev": 2.095, "hole_barrier_ev": 2.972, "percent_with_a_gap": 100.0}, "partly_crystallised": false, "strongest_bragg_peak_of_the_cations": 0.202, "closest_pair_across_without_hydrogen": {"atoms": "S–O", "angstrom": 3.08}, "hydrogens_on_no_anion": 0, "oxygens_with_two_or_more_hydrogens": 0, "quench_ps": 14.1, "structure_from_learned_potential": {"lattice_angstrom": [[11.0, 0.0, 0.0], [-5.5, 9.526, 0.0], [0.0, 0.0, 27.082]], "sites_fractional": [["Mo", 0.1512, 0.6722, 0.0529], ["S", 0.8178, 0.3408, 0.9968], ["S", 0.818, 0.3392, 0.111], ["Mo", 0.3178, 0.0047, 0.0528], ["S", 0.9839, 0.6715, 0.9958], ["S", 0.9857, 0.6738, 0.1106], ["Mo", 0.1528, 0.172, 0.0532], ["S", 0.8182, 0.8386, 0.9954], ["S", 0.8188, 0.8388, 0.1103], ["Mo", 0.3171, 0.5047, 0.0527], ["S", 0.9866, 0.1724, 0.9962], ["S", 0.9856, 0.1718, 0.1106], ["Mo", 0.4836, 0.8386, 0.0527], ["S", 0.1504, 0.5051, 0.9956], ["S", 0.1518, 0.5064, 0.1104], ["Mo", 0.485, 0.339, 0.0533], ["S", 0.152, 0.0058, 0.9955], ["S", 0.1518, 0.0052, 0.1104], ["Mo", 0.6511, 0.6718, 0.0529], ["S", 0.3186, 0.3386, 0.9957], ["S", 0.3184, 0.3395, 0.1104], ["Mo", 0.8189, 0.0049, 0.053], ["S", 0.4839, 0.6723, 0.9955], ["S", 0.4827, 0.6718, 0.1094], ["Mo", 0.6512, 0.1721, 0.0534], ["S", 0.3175, 0.8383, 0.9953], ["S", 0.3177, 0.8387, 0.1102], ["Mo", 0.8179, 0.5064, 0.0539], ["S", 0.4852, 0.1723, 0.9959], ["S", 0.484, 0.1715, 0.1106], ["Mo", 0.9852, 0.8391, 0.0528], ["S", 0.6521, 0.505, 0.9961], ["S", 0.6507, 0.5061, 0.1109], ["Mo", 0.9852, 0.3391, 0.0534], ["S", 0.6521, 0.006, 0.9958], ["S", 0.6513, 0.0045, 0.1103], ["O", 0.3169, 0.5295, 0.3982], ["O", 0.392, 0.6795, 0.4795], ["Ta", 0.2664, 0.6654, 0.4273], ["O", 0.858, 0.622, 0.5252], ["Al", 0.5531, 0.1218, 0.6596], ["Al", 0.0721, 0.2287, 0.3353], ["Al", 0.0161, 0.497, 0.6297], ["O", 0.1773, 0.9116, 0.8618], ["O", 0.2516, 0.783, 0.665], ["Al", 0.0643, 0.2253, 0.5521], ["Ta", 0.5645, 0.3708, 0.6107], ["Al", 0.2384, 0.9732, 0.6924], ["O", 0.4055, 0.9661, 0.8189], ["O", 0.1329, 0.3431, 0.6011], ["Al", 0.1054, 0.1105, 0.7484], ["O", 0.9222, 0.4173, 0.5174], ["Al", 0.2429, 0.9766, 0.8038], ["Al", 0.8665, 0.1911, 0.6543], ["O", 0.4285, 0.1986, 0.4153], ["O", 0.4428, 0.7309, 0.8343], ["Al", 0.7433, 0.7977, 0.4553], ["O", 0.4311, 0.9884, 0.3276], ["O", 0.7885, 0.7587, 0.3009], ["Al", 0.7852, 0.2085, 0.3408], ["O", 0.1346, 0.07, 0.6891], ["O", 0.5416, 0.0726, 0.4441], ["Al", 0.4882, 0.6232, 0.3699], ["O", 0.6776, 0.0668, 0.6531], ["Al", 0.7876, 0.2656, 0.5552], ["Al", 0.3634, 0.0397, 0.4504], ["O", 0.6321, 0.6278, 0.4798], ["Al", 0.173, 0.7891, 0.6064], ["O", 0.1488, 0.4993, 0.8691], ["O", 0.2293, 0.307, 0.3064], ["O", 0.5345, 0.4569, 0.5471], ["O", 0.6673, 0.2645, 0.3616], ["O", 0.2426, 0.1407, 0.7927], ["O", 0.6843, 0.8347, 0.693], ["Al", 0.5059, 0.8864, 0.795], ["Al", 0.408, 0.3877, 0.314], ["O", 0.3729, 0.4748, 0.8215], ["O", 0.9374, 0.993, 0.7681], ["Al", 0.3108, 0.455, 0.6145], ["O", 0.1094, 0.0894, 0.5643], ["O", 0.6641, 0.2368, 0.7652], ["O", 0.199, 0.5522, 0.7669], ["O", 0.479, 0.3639, 0.7513], ["O", 0.6448, 0.8696, 0.2997], ["O", 0.8751, 0.3263, 0.616], ["O", 0.9825, 0.6396, 0.6336], ["Al", 0.8546, 0.6785, 0.6536], ["O", 0.0919, 0.2927, 0.4896], ["O", 0.165, 0.691, 0.3575], ["Al", 0.0145, 0.6075, 0.526], ["O", 0.3546, 0.5797, 0.6628], ["Ta", 0.7832, 0.8255, 0.7465], ["O", 0.9556, 0.0363, 0.3428], ["O", 0.6739, 0.1619, 0.2849], ["O", 0.4911, 0.4551, 0.3743], ["O", 0.8508, 0.8795, 0.5138], ["O", 0.1333, 0.22, 0.399], ["O", 0.1654, 0.9601, 0.3564], ["Ta", 0.2844, 0.6622, 0.7038], ["O", 0.6853, 0.9989, 0.7877], ["O", 0.0859, 0.8239, 0.5452], ["Ta", 0.0757, 0.0178, 0.4001], ["O", 0.0835, 0.4877, 0.6877], ["Al", 0.211, 0.375, 0.4377], ["O", 0.4824, 0.1381, 0.6044], ["O", 0.4331, 0.7672, 0.3743], ["Al", 0.5363, 0.6308, 0.8387], ["O", 0.9035, 0.8682, 0.4168], ["O", 0.6424, 0.0878, 0.538], ["O", 0.6386, 0.7018, 0.2089], ["O", 0.6539, 0.8624, 0.5812], ["O", 0.9021, 0.8291, 0.6148], ["O", 0.6437, 0.3993, 0.4549], ["O", 0.3483, 0.8448, 0.5682], ["Al", 0.7455, 0.9766, 0.5338], ["O", 0.7021, 0.0349, 0.371], ["Al", 0.6221, 0.713, 0.2702], ["Al", 0.0585, 0.3762, 0.7432], ["O", 0.1691, 0.0243, 0.4604], ["O", 0.6948, 0.9293, 0.4696], ["Al", 0.9679, 0.3445, 0.4692], ["O", 0.6007, 0.6194, 0.8946], ["Al", 0.9894, 0.3598, 0.8594], ["Al", 0.3309, 0.3307, 0.7813], ["Al", 0.549, 0.2656, 0.7325], ["Al", 0.0507, 0.0109, 0.6295], ["O", 0.3939, 0.3566, 0.6269], ["Al", 0.4654, 0.5494, 0.5115], ["Al", 0.7173, 0.9253, 0.6382], ["O", 0.9584, 0.292, 0.331], ["O", 0.4236, 0.0841, 0.705], ["O", 0.8816, 0.1571, 0.5449], ["Al", 0.9041, 0.7889, 0.5514], ["Al", 0.6303, 0.2517, 0.4254], ["O", 0.9077, 0.0596, 0.6378], ["Al", 0.266, 0.8784, 0.3585], ["O", 0.3659, 0.4, 0.4692], ["Al", 0.2781, 0.5706, 0.8253], ["O", 0.1814, 0.9453, 0.6283], ["Al", 0.5429, 0.9122, 0.3389], ["O", 0.1, 0.4671, 0.4299], ["O", 0.9409, 0.3133, 0.7992], ["O", 0.6678, 0.7094, 0.7955], ["O", 0.3585, 0.0572, 0.5155], ["O", 0.6851, 0.3552, 0.5561], ["Al", 0.2986, 0.6806, 0.5389], ["Al", 0.6856, 0.0535, 0.4365], ["O", 0.3621, 0.5655, 0.5598], ["Al", 0.7787, 0.1761, 0.769], ["Al", 0.1804, 0.0058, 0.5271], ["Al", 0.532, 0.1809, 0.3151], ["Al", 0.4676, 0.0263, 0.556], ["O", 0.482, 0.5801, 0.3028], ["Al", 0.7838, 0.8822, 0.3459], ["O", 0.6615, 0.7578, 0.3898], ["O", 0.1665, 0.6692, 0.4889], ["O", 0.4305, 0.7995, 0.7398], ["O", 0.1669, 0.2963, 0.7513], ["O", 0.1756, 0.8931, 0.749], ["O", 0.692, 0.5501, 0.6317], ["O", 0.8575, 0.7284, 0.7148], ["O", 0.8795, 0.2483, 0.9027], ["Al", 0.4787, 0.374, 0.4299], ["Al", 0.6839, 0.4873, 0.5129], ["O", 0.8041, 0.2386, 0.4389], ["O", 0.6258, 0.3069, 0.671], ["O", 0.129, 0.6074, 0.5778], ["O", 0.4724, 0.2826, 0.2925], ["O", 0.8998, 0.2281, 0.7164], ["O", 0.292, 0.8688, 0.4222], ["H", 0.1434, 0.6201, 0.3329], ["H", 0.6847, 0.132, 0.2527], ["H", 0.823, 0.6956, 0.3071], ["H", 0.562, 0.6507, 0.1865], ["H", 0.7951, 0.1632, 0.8945], ["H", 0.3867, 0.9463, 0.8539], ["H", 0.0972, 0.9107, 0.876], ["H", 0.541, 0.549, 0.9176]]}, "structure_after_r2scan": {"lattice_angstrom": [[11.0, 0.0, 0.0], [-5.5, 9.526, 0.0], [0.0, 0.0, 27.082]], "sites_fractional": [["Mo", 0.2546, 0.7969, 0.0516], ["S", 0.9226, 0.4644, 0.9943], ["S", 0.9214, 0.4635, 0.1095], ["Mo", 0.4214, 0.1306, 0.0516], ["S", 0.0879, 0.7969, 0.994], ["S", 0.0883, 0.797, 0.1094], ["Mo", 0.2537, 0.2959, 0.0524], ["S", 0.9212, 0.9634, 0.994], ["S", 0.9207, 0.963, 0.1093], ["Mo", 0.4216, 0.6312, 0.0518], ["S", 0.0879, 0.2967, 0.9942], ["S", 0.087, 0.2964, 0.1096], ["Mo", 0.5881, 0.9637, 0.0515], ["S", 0.2547, 0.6303, 0.994], ["S", 0.255, 0.6309, 0.1095], ["Mo", 0.5889, 0.4638, 0.0518], ["S", 0.2543, 0.1304, 0.9942], ["S", 0.2547, 0.1295, 0.1097], ["Mo", 0.7543, 0.7965, 0.0516], ["S", 0.4198, 0.4622, 0.9953], ["S", 0.4221, 0.4643, 0.1096], ["Mo", 0.9209, 0.13, 0.0518], ["S", 0.5879, 0.7969, 0.9937], ["S", 0.5883, 0.798, 0.1092], ["Mo", 0.7551, 0.2971, 0.0515], ["S", 0.4212, 0.9637, 0.9938], ["S", 0.4215, 0.9638, 0.1092], ["Mo", 0.9217, 0.6304, 0.0519], ["S", 0.5886, 0.2972, 0.9939], ["S", 0.5885, 0.2969, 0.1093], ["Mo", 0.088, 0.9635, 0.0518], ["S", 0.7555, 0.6302, 0.994], ["S", 0.7554, 0.6305, 0.1093], ["Mo", 0.0884, 0.4638, 0.0519], ["S", 0.7547, 0.1303, 0.9939], ["S", 0.7543, 0.1302, 0.1093], ["O", 0.288, 0.495, 0.3981], ["O", 0.3649, 0.6443, 0.4803], ["Ta", 0.2401, 0.6309, 0.4278], ["O", 0.8294, 0.5864, 0.5261], ["Al", 0.5278, 0.088, 0.6602], ["Al", 0.05, 0.1974, 0.3339], ["Al", 0.9869, 0.4644, 0.6309], ["O", 0.1517, 0.8742, 0.8617], ["O", 0.2238, 0.7511, 0.6658], ["Al", 0.0374, 0.1893, 0.5525], ["Ta", 0.5369, 0.3352, 0.6118], ["Al", 0.2115, 0.9331, 0.6927], ["O", 0.3836, 0.9354, 0.8185], ["O", 0.1072, 0.3064, 0.6015], ["Al", 0.0796, 0.0755, 0.7491], ["O", 0.8962, 0.3841, 0.5184], ["Al", 0.2174, 0.9398, 0.8039], ["Al", 0.8423, 0.1581, 0.6549], ["O", 0.3971, 0.1617, 0.4164], ["O", 0.4168, 0.6972, 0.834], ["Al", 0.7137, 0.7631, 0.4562], ["O", 0.4092, 0.9537, 0.3287], ["O", 0.7699, 0.7207, 0.3063], ["Al", 0.762, 0.1745, 0.3422], ["O", 0.1069, 0.031, 0.6902], ["O", 0.515, 0.0392, 0.445], ["Al", 0.46, 0.5864, 0.3702], ["O", 0.6533, 0.0344, 0.653], ["Al", 0.7604, 0.2321, 0.5559], ["Al", 0.3368, 0.004, 0.451], ["O", 0.6064, 0.5941, 0.4827], ["Al", 0.1452, 0.7544, 0.6067], ["O", 0.1184, 0.4767, 0.8687], ["O", 0.2074, 0.2753, 0.3053], ["O", 0.502, 0.4167, 0.5478], ["O", 0.6414, 0.2281, 0.3626], ["O", 0.2162, 0.1036, 0.793], ["O", 0.6568, 0.8019, 0.6931], ["Al", 0.4808, 0.8521, 0.7948], ["Al", 0.3858, 0.3537, 0.3137], ["O", 0.3444, 0.4396, 0.8231], ["O", 0.912, 0.9593, 0.7691], ["Al", 0.2838, 0.4209, 0.6155], ["O", 0.0817, 0.0536, 0.5647], ["O", 0.6377, 0.1977, 0.766], ["O", 0.1725, 0.5171, 0.7675], ["O", 0.4542, 0.327, 0.7542], ["O", 0.624, 0.8338, 0.3031], ["O", 0.8488, 0.2928, 0.6166], ["O", 0.9547, 0.6069, 0.6347], ["Al", 0.8266, 0.6461, 0.6546], ["O", 0.0661, 0.2572, 0.49], ["O", 0.1391, 0.6567, 0.3581], ["Al", 0.9872, 0.5741, 0.5269], ["O", 0.3268, 0.5469, 0.6632], ["Ta", 0.7545, 0.7948, 0.7474], ["O", 0.9365, 0.006, 0.3406], ["O", 0.652, 0.1262, 0.2859], ["O", 0.4602, 0.4171, 0.3751], ["O", 0.8261, 0.8459, 0.5129], ["O", 0.1127, 0.1889, 0.3983], ["O", 0.1417, 0.9258, 0.3562], ["Ta", 0.2556, 0.6282, 0.7045], ["O", 0.6612, 0.959, 0.7855], ["O", 0.057, 0.7872, 0.5456], ["Ta", 0.054, 0.9888, 0.3989], ["O", 0.0557, 0.4533, 0.6883], ["Al", 0.184, 0.3419, 0.4379], ["O", 0.4555, 0.1043, 0.6052], ["O", 0.4069, 0.7329, 0.3752], ["Al", 0.5093, 0.597, 0.8386], ["O", 0.8708, 0.8478, 0.4136], ["O", 0.6147, 0.0537, 0.5392], ["O", 0.6285, 0.6729, 0.2119], ["O", 0.6295, 0.8281, 0.5814], ["O", 0.875, 0.7952, 0.6149], ["O", 0.6142, 0.3641, 0.4556], ["O", 0.3212, 0.8104, 0.5689], ["Al", 0.7177, 0.9438, 0.5344], ["O", 0.68, 0.0021, 0.3731], ["Al", 0.6071, 0.6813, 0.2733], ["Al", 0.0334, 0.3409, 0.744], ["O", 0.1351, 0.9838, 0.4605], ["O", 0.6628, 0.8926, 0.4711], ["Al", 0.9416, 0.3095, 0.4709], ["O", 0.5753, 0.5899, 0.8947], ["Al", 0.9488, 0.3674, 0.8557], ["Al", 0.3044, 0.2949, 0.783], ["Al", 0.5218, 0.2278, 0.7341], ["Al", 0.0247, 0.9759, 0.6304], ["O", 0.3678, 0.3238, 0.6288], ["Al", 0.4375, 0.5144, 0.5126], ["Al", 0.6922, 0.8922, 0.6384], ["O", 0.9354, 0.2601, 0.3326], ["O", 0.3971, 0.0484, 0.7053], ["O", 0.855, 0.1241, 0.5444], ["Al", 0.8751, 0.7538, 0.5516], ["Al", 0.6042, 0.2182, 0.4262], ["O", 0.8825, 0.0261, 0.638], ["Al", 0.2421, 0.8434, 0.3586], ["O", 0.339, 0.3679, 0.4695], ["Al", 0.2512, 0.5369, 0.8263], ["O", 0.1554, 0.9115, 0.6281], ["Al", 0.5217, 0.8778, 0.3406], ["O", 0.073, 0.4329, 0.4314], ["O", 0.9156, 0.2813, 0.7999], ["O", 0.6395, 0.6717, 0.7949], ["O", 0.3288, 0.0204, 0.5159], ["O", 0.6578, 0.3213, 0.5569], ["Al", 0.2707, 0.6457, 0.5393], ["Al", 0.6593, 0.0202, 0.4381], ["O", 0.3347, 0.5313, 0.5607], ["Al", 0.755, 0.1398, 0.7696], ["Al", 0.1506, 0.9687, 0.5273], ["Al", 0.5095, 0.1456, 0.3151], ["Al", 0.4395, 0.9919, 0.5568], ["O", 0.4617, 0.5463, 0.3034], ["Al", 0.7662, 0.8464, 0.3511], ["O", 0.6307, 0.7176, 0.3919], ["O", 0.1397, 0.6355, 0.4896], ["O", 0.4026, 0.7659, 0.7398], ["O", 0.1423, 0.2614, 0.7516], ["O", 0.1516, 0.8524, 0.7495], ["O", 0.6658, 0.5157, 0.6319], ["O", 0.8312, 0.6997, 0.7153], ["O", 0.8107, 0.324, 0.8932], ["Al", 0.4488, 0.3371, 0.4305], ["Al", 0.6543, 0.4528, 0.5138], ["O", 0.7775, 0.2052, 0.4407], ["O", 0.5996, 0.2726, 0.6723], ["O", 0.1014, 0.5735, 0.5789], ["O", 0.4493, 0.2471, 0.2927], ["O", 0.8755, 0.1929, 0.7171], ["O", 0.2656, 0.8343, 0.4226], ["H", 0.1067, 0.5832, 0.3339], ["H", 0.6682, 0.1025, 0.2535], ["H", 0.8525, 0.739, 0.2882], ["H", 0.5598, 0.6032, 0.1904], ["H", 0.7182, 0.29, 0.8803], ["H", 0.3721, 0.9234, 0.8541], ["H", 0.0699, 0.8701, 0.8756], ["H", 0.5172, 0.5193, 0.9181]]}, "definitions": "The barrier for holes is the channel's valence edge less the insulator's, and that for electrons is the insulator's conduction edge less the channel's. By our own rule, the glass's valence edge passes over one filled level for every 20 anions, which in oxides usually puts it 0.2 to 0.7 eV under the highest, and with nitrogen can put it further. Its conduction edge passes over up to as many empty levels that are spread over fewer than ten atoms.", "run_times": ["r²SCAN and HSE06 on the channel in our DFT code, 2 runs (3 to 12 atoms): 8 to 30 s each on 16 vCPUs (AMD EPYC, Intel Xeon).", "melt, quench and vibrations of the glass with PET-MAD, 6 runs (120 atoms): 1,662 to 2,682 s each on 4 vCPUs (AMD EPYC).", "r²SCAN relaxation of the glass in our DFT code, 6 runs (120 atoms): 97 to 299 s each on 16 vCPUs (AMD EPYC, Intel Xeon).", "levels of the glass in our DFT code, once with HSE06 and twice with dielectric-dependent PBE0, 6 runs (120 atoms): 149 to 371 s each on 16 vCPUs (AMD EPYC, Intel Xeon).", "melt and quench of the film with PET-MAD, 16 runs (142 atoms): 1,902 to 4,614 s each on 4 vCPUs (AMD EPYC).", "relaxation of the sheet on the film with PET-MAD and D3, 16 runs (178 atoms): 431 to 839 s each on 4 vCPUs (AMD EPYC).", "r²SCAN+rVV10 relaxation of the stack in our DFT code, 16 runs (178 atoms): 46 to 203 s each on 16 vCPUs (AMD EPYC, Intel Xeon)."]}